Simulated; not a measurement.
{"formula": "Li2MgBr4", "space_group": "Cmmm", "property": "point defect", "of": {"defect": "Se on Br's site", "site": ["Br", "4j", 0, 0.2579, 0.5]}, "method": {"name": "HSE06 supercell at one k-point, with the atoms held where r²SCAN left them after a search in PBEsol, and corrected for its size", "program": "VASP 6.6.1, with our DFT code for the band gap and the permittivities, and pydefect 0.10.1 for the correction"}, "notes": ["The remaining notes are on the crystal's structure and ground state.", "The gap of a halide in r²SCAN is typically 25 to 35% too narrow, by our tests."], "caution": "Some of these results are doubtful; see the notes after them.", "values": {"host_band_gap_eV": 5.8, "stable_charges": [3, 1, 0, -1], "transition_levels": [{"charges": "+3/+1", "above_valence_band_eV": 0.81, "below_conduction_band_eV": 4.99}, {"charges": "+1/0", "above_valence_band_eV": 1.56, "below_conduction_band_eV": 4.24}, {"charges": "0/-1", "above_valence_band_eV": 1.92, "below_conduction_band_eV": 3.89}]}, "structure": {"cell": {"a": 7.791, "b": 11.025, "c": 3.864}, "sites": [["Li", "4e", 0.25, 0.25, 0], ["Mg", "2c", 0.5, 0, 0.5], ["Br", "4g", 0.2615, 0, 0], ["Br", "4j", 0, 0.2579, 0.5]], "relaxed_in": "r²SCAN", "starting_structure": "a calculated one from the Materials Project"}, "ground_state": {"method": "r²SCAN", "program": "our DFT code", "energy_above_hull_meV_per_atom": 2, "magnetic_order": "none"}, "notes_on_the_results": {"notes": ["Charges from +3 to −1 were calculated, in a supercell of 56 atoms whose images lie 11.0 Å apart. There, at one mean-value k-point, away from Γ, VASP relaxed 17 defect structures with PBEsol, and then, with r²SCAN, the best at each charge that the defect held. A relaxation stops, often at its first step in the second functional, once it is predicted to gain under 4 meV more in the first or 8 meV in the second, and that gain is counted. One that runs out of steps may have up to 50 meV left. The size correction (after Kumagai and Oba) uses a static permittivity of 9.3 to 10.4 by axis. Of two sites it is on the one that is lowest at a charge of −1, by 0.04 eV in PBEsol. Its other charges were started only there, and on another site its levels may differ.", "VASP then ran HSE06 on five of the defect's structures and on the perfect cell, with the atoms held. Those are the states that were stable in r²SCAN or might become so, and the hybrid hasn't tested any other charge. The valence-band top is the perfect cell's highest level, moved by r²SCAN's step from its k-point to the true top, and the gap of 5.8 eV is HSE06's by our DFT code.", "As the Fermi level rises through the gap, the defect's charge goes from +3 to +1, then 0, then −1. (+3/+1) lies 0.81 eV above the valence-band top and 4.99 eV below the conduction-band bottom. It takes more than one electron at once (negative U), and there the charge +2 lies 0.24 eV higher. (+1/0) lies 1.56 eV above the valence-band top and 4.24 eV below the conduction-band bottom. (0/−1) lies 1.92 eV above the valence-band top and 3.89 eV below the conduction-band bottom.", "Counting from the valence-band top, the study from r²SCAN's energies, in the same gap, has (+3/+1) at 0.83 eV; (+1/0) at 1.39 eV; (0/−1) at 1.97 eV.", "At a charge of −1, it has 4 Li at 2.50 Å and 1 Mg at 2.53 Å, where Br had 1 Mg at 2.67 Å and 4 Li at 2.74 Å. At a charge of 0, with one unpaired electron and 77% of the atoms' spin on one Se, it has 4 Li at 2.66 to 2.97 Å and 1 Mg at 2.68 Å, where Br had 1 Mg at 2.67 Å and 4 Li at 2.74 Å. At a charge of +1, it has 1 Br at 2.41 Å, 3 Li at 2.60 to 2.89 Å and 1 Mg at 2.67 Å, where Br had 1 Mg at 2.67 Å and 4 Li at 2.74 Å (of which 1 Li is now 3.55 Å away), and lies 0.6 Å off the site, and one Br atom has moved 0.8 Å towards the defect's site. At a charge of +3, it has 4 Br at 2.53 to 2.67 Å, where Br had 1 Mg at 2.67 Å and 4 Li at 2.74 Å (of which 4 Li are now 3.87 to 3.92 Å away and 1 Mg is now 5.28 Å away), and lies 2.4 Å off the site.", "At a charge of +3 it has moved so far that it is really an interstitial beside a vacancy. Only the nearest neighbours are listed, so longer bonds may be left out.", "In the study in r²SCAN, the last hole at a charge of +3 is bound hardly more deeply, if at all, than one that traps itself in the perfect crystal, which gains 0.73 eV with its self-interaction avoided. So it may belong or pass to the host, and that charge may not be stable. HSE06 often makes so wide a gap too narrow, by a few tenths of an eV or, in the widest, by over 2 eV, so levels may lie further from one edge or both than is given, and one just inside the true gap may be missed.", "The remaining notes are on the crystal's structure and ground state.", "Learned potentials relaxed some other structures of this formula and put them higher, and DFT didn't calculate them, so one may still be lower."], "on_the_method": {"known_error": "Only two deep acceptors' levels were checked, which were 0.06 and 0.13 eV deeper than measured."}}, "run_times": {"this_property": ["Our DFT code, r²SCAN single point (7 atoms, 54 k-points): 5 s on 4 vCPUs (Intel Xeon).", "Our DFT code, HSE06 single point with band energies (7 atoms, 45 k-points, bands at 1 k-point): 10 s on 16 vCPUs (Intel Xeon).", "Our DFT code, r²SCAN single point with band energies (7 atoms, 128 k-points, bands at 4 k-points): 6 s on 4 vCPUs (Intel Xeon).", "Our DFT code, r²SCAN DFPT Γ-point phonons, permittivity and Born charges with their ground state (7 atoms, 54 k-points, further k-points of its own for the field's response): 15 s on 16 vCPUs (AMD EPYC).", "pydefect, finite-size charge corrections, 22 runs: 2 to 4 s each on 4 vCPUs, summing to 52 s.", "Its runs, timed or not, include those on the perfect crystal, and the semilocal search for the defect's structures."]}}